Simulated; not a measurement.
{"formula": "TmFeO3", "space_group": "Pnma", "property": "relaxed structure and ground state", "method": {"name": "HSEsol", "program": "our DFT code", "in_general": "The crystal is relaxed with density functional theory in our DFT code, a plane-wave PAW code, using HSEsol, a hybrid of PBEsol with a quarter of exact exchange at short range, with spin. DFT starts from a learned potential's guess (PET-MAD or PET-OMat) where that lies near the starting structure, and from the starting structure too where the guess goes far. A few collinear magnetic orders are tried wherever a moment survives, and the relaxation keeps the starting symmetry unless such an order lowers it. All this is at 0 K, for perfectly ordered crystals, without zero-point energy, spin–orbit coupling, a Hubbard U or long-range dispersion forces. Here r²SCAN relaxes each crystal first and searches its magnetic orders. HSEsol then relaxes it again on a coarser k-mesh, and its energy is corrected to the usual mesh by the change that r²SCAN shows between the two. In HSE06, where we tested it, that leaves an error of about 2 meV per atom in an insulator, and up to 20 in a metal. Where both functionals give a crystal no moments and a gap of over 0.15 eV, and r²SCAN shows that the coarser mesh displaces its structure, that is corrected in the same way.", "caveats": ["Holding 4f in the core can leave false steps in formation energy against La and Lu, which keep it in the valence. We haven't measured them in HSEsol. A frozen 4f shell overstates the lanthanides' contraction. In our r²SCAN tests against measured cells, insulators' volumes were typically 2% too large with Pr or Nd and 1 to 2% too small with Dy to Tm, against 0.5% too large with Y, La or Lu.", "HSEsol keeps HSE06's screening length, which HSE06's authors chose partly by its agreement with 13 solids' measured band gaps, and this crystal may have been among them.", "Our PAW files hold the 4f electrons of Tm in the core, as those of a trivalent ion, so its 4f moments and levels are left out unless a method treats that shell by name."]}, "notes": ["Tm is calculated as trivalent, with its 4f electrons held in the core, so their moment and levels are left out. Its PAW file is pslibrary's, regenerated by Quantum ESPRESSO 7.5's atomic code with an added f projector that was set by agreement with VASP.", "Holding 4f in the core can leave false steps in formation energy against La and Lu, which keep it in the valence. We haven't measured them in HSEsol. A frozen 4f shell overstates the lanthanides' contraction. In our r²SCAN tests against measured cells, insulators' volumes were typically 2% too large with Pr or Nd and 1 to 2% too small with Dy to Tm, against 0.5% too large with Y, La or Lu."], "structure": {"cell": {"a": 5.505, "b": 7.488, "c": 5.158}, "sites": [["Tm", "4c", 0.0725, 0.25, 0.4783], ["Fe", "4a", 0, 0, 0], ["O", "4c", 0.4546, 0.25, 0.6209], ["O", "8d", 0.1937, 0.5618, 0.6902]], "relaxed_in": "HSEsol", "starting_structure": "a measured one from the Crystallography Open Database", "before_relaxation": {"space_group": "Pnma", "cell": {"a": 5.576, "b": 7.584, "c": 5.251}, "sites": [["Tm", "4c", 0.0691, 0.25, 0.481], ["Fe", "4a", 0, 0, 0], ["O", "4c", 0.4559, 0.25, 0.6148], ["O", "8d", 0.1943, 0.5587, 0.6907]]}}, "values": {"volume_Å3_per_atom": 10.63, "density_g_per_cm3": 8.52, "formation_energy_eV_per_atom": -2.881, "band_gap_eV": 3.54, "least_direct_gap_eV": 3.54, "magnetic_order_without_4f_moments": "antiferromagnetic", "net_spin_moment_without_4f_moments_μB_per_formula_unit": 0.0, "largest_atomic_spin_moment_without_4f_moments_μB": 3.94}, "measured": ["Measured at an unlisted temperature: a = 5.576 Å, b = 7.584 Å and c = 5.251 Å (Marezio et al., Acta Crystallographica B 26, 2008, 1970; COD 2107088). The relaxed volume is 4.2% smaller. In the measured cell, the relaxed fractional coordinates put every atom within 0.04 Å of its measured place."], "notes_on_the_results": {"notes": ["Relaxed TmFeO₃: space group Pnma, 20 atoms in the primitive cell, 10.63 Å³ per atom, 8.52 g/cm³", "Neighbours: Tm has 8 O at 2.17 to 2.66 Å [1 more O at 3.16 Å]. Fe has 6 O (2 at 1.98, 2 at 1.99 and 2 at 2.01 Å) [FeO₆ octahedron]. O1 has 2 Fe at 1.99 Å and 2 Tm at 2.17 and 2.23 Å. O2 has 2 Fe at 1.98 and 2.01 Å (143° apart) and 3 Tm (1 at 2.21, 1 at 2.42 and 1 at 2.66 Å). The shortest Tm–Fe distance is 3.01 Å, Tm–Tm 3.62 Å and Fe–Fe 3.74 Å.", "Formation energy: −2.881 eV per atom, from hcp Tm (space group P6_3/mmc, with weak ferromagnetic 5d moments in HSEsol), ferromagnetic bcc Fe (space group Im-3m) and O₂ molecules.", "Magnetism: antiferromagnetic, with no net moment. Spins are opposed in all of the Fe–Fe pairs at 3.74 Å and in all at 3.77 Å. The spins form alternating (110) layers, 2.2 Å apart. The pairs that O bridges at over 140° are Fe–O–Fe at 3.74 Å (141°) and 3.77 Å (143°), all opposed. The moments within atomic spheres, whose radii are about 0.4 of each atom's shortest bond and so grow with it, are Fe ±3.94 μB. Tm's 4f moment is left out, since its 4f electrons are held in the core. r²SCAN searched the magnetic orders from 18 collinear starts, and its best with opposed spins was then relaxed in HSEsol, as were parallel spins. In HSEsol it lies 200 meV per Fe below them. In r²SCAN itself, the best order with opposed spins lies 278 meV per Fe below parallel spins.", "r²SCAN had relaxed the crystal to 10.88 Å³ per atom.", "Band gap (HSEsol): 3.54 eV, direct, at the zone-boundary point k = (0, 0.5, 0.5). On this structure r²SCAN's gap is 1.59 eV, and direct. Here k is in the reciprocal axes of the conventional cell."]}, "run_times": {"this_calculation": ["Our DFT code, r²SCAN single point, 7 runs (20 atoms): from 12 s (72 k-points, light settings) to 27 s (64 k-points, spin-polarised, light settings) on 4 vCPUs, summing to 2.1 min.", "Our DFT code, r²SCAN single point, 22 runs (spin-polarised): from 5 s (20 atoms, 72 k-points, light settings) to 69 s (40 atoms, 32 k-points, light settings) on 16 vCPUs, summing to 8.2 min.", "Our DFT code, r²SCAN relaxation, 2 runs (20 atoms, spin-polarised): 11 s (54 k-points, 7 steps) and 16 s (90 k-points, 5 steps) on 16 vCPUs (AMD EPYC).", "Our DFT code, HSEsol single point, 4 runs (20 atoms, 24 k-points, spin-polarised): 78 s to 1.7 min each on 16 vCPUs (AMD EPYC), summing to 6.0 min.", "Our DFT code, PBEsol+U single point, 2 runs (20 atoms, 18 k-points, spin-polarised): 14 to 15 s each on 4 vCPUs (Intel Xeon).", "Our DFT code, HSEsol relaxation, 2 runs (20 atoms, 24 k-points, spin-polarised, 6 steps): 7.2 to 8.7 min each on 16 vCPUs (AMD EPYC).", "Our DFT code, r²SCAN single point with band energies, 2 runs (20 atoms, 200 k-points, spin-polarised): 11 s (bands at 5 k-points) and 61 s (bands at 101 k-points) on 16 vCPUs.", "Our DFT code, HSEsol single point with band energies (20 atoms, 32 k-points, bands at 1 k-point, spin-polarised): 3.3 min on 16 vCPUs (AMD EPYC).", "Together these used 9.5 vCPU-hours."]}}